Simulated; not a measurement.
{"formula": "RbVO(PO4)", "space_group": "P2_12_12_1", "property": "electric field gradients and quadrupole couplings", "method": {"name": "r²SCAN+U (U = 1 eV on V)", "program": "dft", "known_error": "In our tests on 74 crystals, none a known magnet or with a U, 83 quadrupole couplings lay typically 10% from the measured ones, but small ones can be far off, and in four salts with nearly degenerate d orbitals Fe's Mössbauer splittings were mostly 1.6 to 3 times too large."}, "notes": ["The gradients are for atoms at rest. Vzz is the tensor's principal value of largest size. A coupling is the size of eQVzz/h, for the isotope's tabulated quadrupole moment Q (Stone, IAEA, INDC(NDS)-0833, 2021). A site's number counts its element's sites in the structure's order.", "The gradients are those of the magnetic state, whose order, uneven filling of the orbitals or slight distortion can give a site a gradient or an asymmetry that the structure's symmetry forbids. Where it makes a site's atoms differ, the largest is given. An NQR line leaves out the hyperfine field of that order, which would split it.", "The remaining notes are on the crystal's structure and ground state.", "A real form can lie above another if it is made at high pressure or temperature. DFT can also misrank two forms, as r²SCAN puts rutile above anatase, and hcp Co above bcc.", "r²SCAN+U can choose the wrong magnetic order, or give one to a crystal that really has none.", "A U can give moments to a compound with one d electron that really has none, as it does the metal SrVO₃, and VO₂, whose ions really pair."], "caution": "The crystal's structure or ground state is in some doubt; see the notes after the results.", "structure": {"cell": {"a": 7.622, "b": 7.925, "c": 8.335}, "sites": [["Rb", "4a", 0.1204, 0.045, 0.2725], ["V", "4a", 0.1119, 0.4625, 0.621], ["P", "4a", 0.1249, 0.3197, 0.9036], ["O", "4a", 0.0203, 0.93, 0.6752], ["O", "4a", 0.0619, 0.1405, 0.9352], ["O", "4a", 0.0682, 0.3318, 0.4811], ["O", "4a", 0.1886, 0.3933, 0.0639], ["O", "4a", 0.232, 0.669, 0.272]], "relaxed_in": "r²SCAN+U (U = 1 eV on V)", "starting_structure": "a measured one from the Crystallography Open Database"}, "values": {"sites": {"Rb": {"Vzz_1e21_V_per_m2": -3.71, "asymmetry": 0.24, "isotope": "87Rb", "quadrupole_coupling_size_MHz": 12.0, "highest_NQR_line_MHz": 6.04}, "V": {"Vzz_1e21_V_per_m2": 6.6, "asymmetry": 0.17, "Vzz_axis": "towards a neighbouring O", "isotope": "51V", "quadrupole_coupling_size_MHz": 8.3, "highest_NQR_line_MHz": 1.77}, "P": {"Vzz_1e21_V_per_m2": 1.25, "asymmetry": 0.43}, "O1": {"Vzz_1e21_V_per_m2": 6.69, "asymmetry": 0.63, "isotope": "17O", "quadrupole_coupling_size_MHz": 4.14, "highest_NQR_line_MHz": 1.16}, "O2": {"Vzz_1e21_V_per_m2": 9.67, "asymmetry": 0.21, "isotope": "17O", "quadrupole_coupling_size_MHz": 5.99, "highest_NQR_line_MHz": 1.78}, "O3": {"Vzz_1e21_V_per_m2": -0.9, "asymmetry": 0.36, "isotope": "17O", "quadrupole_coupling_size_MHz": 0.557, "highest_NQR_line_MHz": 0.163}, "O4": {"Vzz_1e21_V_per_m2": 9.22, "asymmetry": 0.3, "isotope": "17O", "quadrupole_coupling_size_MHz": 5.71, "highest_NQR_line_MHz": 1.68}, "O5": {"Vzz_1e21_V_per_m2": 6.96, "asymmetry": 0.7, "isotope": "17O", "quadrupole_coupling_size_MHz": 4.31, "highest_NQR_line_MHz": 1.2}}}, "ground_state": {"method": "r²SCAN+U", "program": "dft", "energy_above_hull_meV_per_atom": 22, "magnetic_order": "ferromagnetic", "kind_of_order_is_decided_in_this_method": false}, "notes_on_the_results": {"notes": ["By Löwdin's projections, V's d orbitals hold 3.26 electrons, and dxy + dx²−y² − (dxz + dyz)/2 − dz² is +0.27, with z along the axis of Vzz. These counts move charge from anions to cations, so they compare only between sites with like neighbours, and to about 0.03 electron. A positive imbalance makes Vzz more positive, but uneven p orbitals, which aren't counted, often outweigh it.", "The remaining notes are on the crystal's structure and ground state.", "The crystal lies 22 meV per atom above another structure of this formula, one built by analogy with a form of RbTiPO₅, in space group Pna2_1.", "The magnetic order is undecided, since the lowest states are too close to rank with confidence.", "The gap depends on the order: in r²SCAN+U and on the same k-points, another state, with opposed spins and no net moment, has a gap that is 0.08 eV wider.", "The electrons with a U may settle in several states, and this is the lowest that a search found in this cell."]}, "run_times": {"this_property": ["r²SCAN+U single point with electric field gradients (32 atoms, 96 k-points, spin-polarised): 71 s on 16 vCPUs (AMD EPYC).", "r²SCAN+U single point (32 atoms, 96 k-points, spin-polarised): 1.7 min on 16 vCPUs (AMD EPYC).", "Together these used 47 vCPU-minutes."]}}